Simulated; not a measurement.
{"formula": "V2Ni4Pt3", "space_group": "C2/m", "property": "plasma frequency and Fermi velocity", "method": {"name": "r²SCAN", "program": "The DFT code and BoltzTraP2 26.3.1", "known_error": "In our tests on 28 metals, its plasma frequencies missed the measured ones by 13% in the median and were mostly too high, most of all in the magnets Fe and FeSn, at 1.7 and 2.6 times the measured."}, "notes": ["BoltzTraP2 interpolated the bands from 3958 irreducible k-points. The sums over the Fermi surface are at 300 K, without spin–orbit coupling. The plasma frequency is Drude's, unscreened. All electrons are taken to have one mean free path λ, which isn't calculated. Correlations that make electrons heavier are left out."], "structure": {"cell": {"a": 8.274, "b": 3.656, "c": 7.919, "beta": 109.01}, "sites": [["V", "4i", 0.3305, 0, 0.7775], ["Ni", "4i", 0.0051, 0, 0.6821], ["Ni", "4i", 0.3318, 0, 0.1031], ["Pt", "2a", 0, 0, 0], ["Pt", "4i", 0.3311, 0, 0.4326]], "relaxed_in": "r²SCAN", "starting_structure": "a calculated one from the Alexandria database"}, "values": {"plasma_frequency_eV": 2.71, "rms_fermi_velocity_1e5_m_per_s": 2.13, "resistivity_times_mean_free_path_1e-16_ohm_m2": 15.5, "lowest_plasma_frequency_eV": 2.3, "highest_plasma_frequency_eV": 3.33, "resistivity_times_mean_free_path_along_best_axis_1e-16_ohm_m2": 11.1, "resistivity_times_mean_free_path_along_worst_axis_1e-16_ohm_m2": 20.5}, "ground_state": {"method": "r²SCAN", "program": "dft", "energy_above_hull_meV_per_atom": 47, "magnetic_order": "none"}, "notes_on_the_results": {"notes": ["The plasma frequency is 3.33 eV at 6° from c, 2.40 along b and 2.30 at 6° from the normal to the bc plane, with a root mean square of 2.71. On their own k-mesh, these sums have 0.78 states per eV and atom at the Fermi level.", "The resistivity times λ is 11.1 × 10⁻¹⁶ Ω m² at 3° from c, 18.5 along b and 20.5 at 3° from the normal to the bc plane, with a harmonic mean of 15.5."]}, "run_times": {"this_property": ["r²SCAN single point with band energies, 11 runs (9 atoms, 480 k-points): from 12 s (bands at 184 k-points) to 21 s (bands at 989 k-points) on 16 vCPUs (AMD EPYC), summing to 3.2 min.", "BoltzTraP2, band interpolation and Boltzmann transport, 3 runs (9 atoms, 8 bands): from 4 s (184 irreducible k-points) to 8 s (1,412 irreducible k-points) on 4 vCPUs (AMD EPYC), summing to 17 s.", "BoltzTraP2, band interpolation and Boltzmann transport (9 atoms, 8 bands, 3,958 irreducible k-points): 81 s on 32 vCPUs (AMD EPYC).", "Together these used 95 vCPU-minutes."]}}